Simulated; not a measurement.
{"formula": "TaIr3", "space_group": "Pm-3m", "property": "surface energy and work function", "of": {"face": "(1 1 1)", "termination": "TaIr3, with TaIr3 at 2.25 Å beneath it as cut"}, "method": {"name": "r²SCAN on a slab", "program": "dft", "known_error": "In our r²SCAN tests, work functions were 0.2 eV too low on average and up to 0.7 (37 faces of 16 crystals), and five elements' mean surface energies within 21% of measurement; compounds' are untested."}, "notes": ["The surface stress is rough: in our test on one face of a metal, it went from 0.8 to 1.9 N/m with the mesh and the thickness.", "The cut breaks 22.8 Ir–Ir (2.76 Å) and 22.8 Ta–Ir (2.76 Å) bonds per nm², for the two new faces together.", "The slab is bare and stoichiometric. A learned potential (PET-OMat) chose its cut and starting positions, from which r²SCAN relaxed it. A reconstruction may have been missed, and no other thickness was tried.", "The values leave out spin–orbit coupling."], "structure": {"cell": {"a": 3.898}, "sites": [["Ta", "1a", 0, 0, 0], ["Ir", "3c", 0, 0.5, 0.5]], "relaxed_in": "r²SCAN", "starting_structure": "a measured one from the Crystallography Open Database", "slab": {"atoms": 28, "thickness_A": 15.8, "surface_cell": {"a": 5.51, "b": 5.51, "gamma": 60.0}}}, "values": {"surface_energy_J_per_m2": 2.92, "work_function_eV": 5.34, "tensile_surface_stress_averaged_over_directions_N_per_m": 3.3, "outer_atoms_move_out_from_slab_middle_A": {"Ir": -0.06, "Ta": -0.09}}, "ground_state": {"method": "r²SCAN", "program": "dft", "energy_above_hull_meV_per_atom": 0, "magnetic_order": "none"}, "run_times": {"this_property": ["The learned potential PET-OMat, first guess at the structure, which DFT may not use (4 atoms): 6 s on 4 vCPUs (AMD EPYC).", "The learned potential PET-OMat, screening and relaxations of candidate slabs, 3 runs (at most 112 atoms): from 17 s (1 face) to 72 s (8 faces) on 16 vCPUs (AMD EPYC), summing to 1.9 min.", "r²SCAN relaxation in a fixed cell, 5 runs (cell with vacuum): from 44 s (16 atoms, 100 k-points, 3 steps) to 6.0 min (48 atoms, 35 k-points, 3 steps) on 16 vCPUs (AMD EPYC), summing to 11 min.", "r²SCAN single point, 4 runs (cell with vacuum): from 23 s (28 atoms, 100 k-points) to 2.1 min (48 atoms, 70 k-points) on 16 vCPUs (AMD EPYC), summing to 4.7 min.", "r²SCAN single point, 6 runs: from 8 s (4 atoms, 3,332 k-points) to 1.8 min (8 atoms, 1,680 k-points) on 4 vCPUs (AMD EPYC), summing to 4.2 min.", "Together these used 5.1 vCPU-hours.", "These runs were for 5 cuts of its faces together."]}}